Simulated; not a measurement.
{"formula": "Tl5PS4Cl2", "space_group": "Amm2", "property": "electric field gradients and quadrupole couplings", "method": {"name": "r²SCAN+rVV10", "program": "dft", "known_error": "In our tests on 74 crystals, 83 quadrupole couplings of various elements lay typically 10% from the measured ones, and within 25% four times in five, though small ones can be far off."}, "notes": ["The gradients are for atoms at rest. Vzz is the tensor's principal value of largest size. A coupling is the size of eQVzz/h, for the isotope's tabulated quadrupole moment Q (Stone, IAEA, INDC(NDS)-0833, 2021). A site's number counts its element's sites in the structure's order.", "Spin–orbit coupling is left out, which can move the gradients at and beside Tl. In our tests it moved some heavy elements' by next to nothing, and Bi's in Bi₂Se₃ by over half.", "We haven't compared a gradient at Tl1 and Tl2 with measurement, so the known error doesn't cover it.", "The remaining notes are on the crystal's structure and ground state.", "Without spin–orbit coupling, the gap in r²SCAN+rVV10 of a halide of Tl or Pb is typically about 10% too narrow.", "With spin–orbit coupling a gap in r²SCAN+rVV10 is usually too narrow, so it needn't be nearer the real one than the gap without."], "caution": "The crystal's structure or ground state is in some doubt; see the notes after the results.", "values": {"sites": {"Tl1": {"Vzz_1e21_V_per_m2": 2.43, "asymmetry": 0.48}, "Tl2": {"Vzz_1e21_V_per_m2": -6.9, "asymmetry": 0.48}, "P": {"Vzz_1e21_V_per_m2": -0.39, "asymmetry": 0.06}, "S1": {"Vzz_1e21_V_per_m2": 17.3, "asymmetry": 0.13, "isotope": "33S", "quadrupole_coupling_size_MHz": 29.1, "highest_NQR_line_MHz": 14.6}, "S2": {"Vzz_1e21_V_per_m2": 16.5, "asymmetry": 0.02, "isotope": "33S", "quadrupole_coupling_size_MHz": 27.7, "highest_NQR_line_MHz": 13.9}, "Cl": {"Vzz_1e21_V_per_m2": -2.89, "asymmetry": 0.12, "Vzz_axis": "at 80° to its shortest bond (to Tl)", "isotope": "35Cl", "quadrupole_coupling_size_MHz": 5.7, "highest_NQR_line_MHz": 2.86}}}, "structure": {"cell": {"a": 9.328, "b": 9.529, "c": 7.676}, "sites": [["Tl", "2a", 0, 0, 0], ["Tl", "8f", 0.2597, 0.1831, 0.4262], ["P", "2b", 0.5, 0, -0.0203], ["S", "4c", 0.3183, 0, 0.8293], ["S", "4e", 0.5, 0.1771, 0.1324], ["Cl", "4d", 0, 0.2947, 0.1943]], "relaxed_in": "r²SCAN+rVV10", "starting_structure": "a calculated one from the Alexandria database"}, "ground_state": {"method": "r²SCAN+rVV10", "program": "dft", "energy_above_hull_meV_per_atom": 44, "magnetic_order": "none"}, "notes_on_the_results": {"notes": ["Among the atoms of Cl, Vzz lies along 2 different directions.", "By Löwdin's projections, Cl's p orbital along the axis of Vzz holds 1.86 electrons, and the two across it 1.79 each on average. These counts move charge from anions to cations, so they compare only between sites with like neighbours, and to about 0.03 electron. In our tests an imbalance of under 0.2 electron followed the gradient poorly.", "The remaining notes are on the crystal's structure and ground state.", "The crystal's relaxation moved far from the starting structure."]}, "run_times": {"this_property": ["r²SCAN+rVV10 single point with electric field gradients (12 atoms, 108 k-points): 31 s on 4 vCPUs (Intel Xeon).", "r²SCAN+rVV10 single point (12 atoms, 108 k-points): 41 s on 4 vCPUs (Intel Xeon).", "Together these used 4.8 vCPU-minutes."]}}